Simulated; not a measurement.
{"formula": "WCoIr2", "space_group": "Amm2", "property": "relaxed structure and formation energy", "method": {"name": "r²SCAN", "program": "dft", "known_error": "On magnetic metals in our tests, it missed measured formation enthalpies by 0.08 eV per atom and volumes by 2% on average. Its competing phases and elements may have used any of our builds. Put on one zero, their energies agreed within 0.13 meV per atom in nine of ten, but about one magnetic run in fifty ended in another state."}, "notes": ["A learned potential took the relaxation's first steps, and DFT finished it. No distortion of lower symmetry was looked for, except any that an order of spins or orbitals brings, so the crystal may be unstable against one.", "The values with spin–orbit coupling rest on a further run, with no atom moved and the spins started along c. All the others leave it out.", "The hull is built from a list of measured and predicted phases of these elements, in the same method. Most of those were relaxed by a learned potential and then loosely by DFT, which in a few left the potential's cell as it was.", "In our tests the cohesive energies of 22 transition metals missed by 0.4 eV per atom on average, and a compound carries its elements' errors in proportion.", "The states at the Fermi level are averaged over about 0.1 eV.", "A label such as W1 counts that element's sites, in the structure's order.", "The formation energy is relative to bcc W, ferromagnetic fcc Co (lower in r²SCAN than its usual form) and fcc Ir.", "Our list of phases has no other structure of this formula, so none was compared.", "r²SCAN puts the magnetic metals Cr, Fe and Co too low in energy beside many of their compounds, so one that has been made can seem unstable, most of all where that element is among its competing phases. In our tests, the formation energies of CoSb, Co₂P, Zr₂Co, HfCo₂, FeGe, FeSi and Cr₃Si lay about 0.1 to 0.2 eV per atom above measured ones, but those of Pt's alloys with Cr or Fe (CrPt₃, FePt, FePt₃ and Fe₃Pt) lay about as far below.", "r²SCAN can give a metal moments that are too large, or that the real one lacks, and can choose the wrong order."], "values": {"formation_energy_eV_per_atom": -0.239, "energy_above_hull_meV_per_atom": 36, "cohesive_energy_eV_per_atom": 6.97, "band_gap_eV": 0.0, "states_at_fermi_level_per_eV_per_atom": 0.5, "unenhanced_sommerfeld_coefficient_mJ_per_K2_per_mol_of_atoms": 1.17, "density_g_per_cm3": 18.98, "volume_Å3_per_atom": 13.72, "magnetic_order": "antiferromagnetic", "kind_of_order_is_decided_in_this_method": true, "net_moment_μB_per_formula_unit": 0.0, "formation_energy_with_spin_orbit_eV_per_atom": -0.237, "band_gap_with_spin_orbit_eV": 0.0, "states_at_fermi_level_with_spin_orbit_per_eV_per_atom": 0.5, "dimensions_of_bonding": 3, "is_polar": true, "nearest_neighbours_Å": {"Co–Ir": 2.62, "W–Ir": 2.63, "Ir–Ir": 2.66}, "neighbours": {"W1": "8 Ir (2 at 2.66, 4 at 2.68 and 2 at 2.72 Å) and 4 Co (2 at 2.69 and 2 at 2.72 Å) [anticuboctahedron]", "W2": "8 Ir at 2.63 to 2.78 Å and 4 Co at 2.65 Å [anticuboctahedron]", "Co": "6 Ir at 2.62 to 2.72 Å, 4 W (2 at 2.65, 1 at 2.69 and 1 at 2.72 Å) and 2 Co at 2.68 and 2.75 Å [anticuboctahedron]", "Ir1": "4 W (2 at 2.67 and 2 at 2.72 Å), 4 Co (2 at 2.69 and 2 at 2.72 Å) and 4 Ir at 2.69 Å [anticuboctahedron]", "Ir2": "4 Ir (2 at 2.66 and 2 at 2.75 Å), 4 W (2 at 2.66 and 2 at 2.72 Å) and 4 Co at 2.68 Å [anticuboctahedron]", "Ir3": "2 Co at 2.62 Å, 4 W (1 at 2.63, 2 at 2.68 and 1 at 2.78 Å) and 6 Ir at 2.66 to 2.75 Å [anticuboctahedron]"}, "shortest_distances_of_other_pairs_Å": {"W–W": 3.77}, "lowest_mixture_of_other_formulas": [{"formula": "WIr2", "space_group": "Pnma", "share_of_atoms": 0.75, "formation_energy_eV_per_atom": -0.367, "structure_is_from": "Alexandria"}, {"formula": "Co", "share_of_atoms": 0.25}], "energy_above_that_mixture_meV_per_atom": 36}, "structure": {"cell": {"a": 4.315, "b": 5.438, "c": 9.352}, "sites": [["W", "2a", 0, 0, 0], ["W", "2b", 0.5, 0, 0.3301], ["Co", "4d", 0, 0.2468, 0.2488], ["Ir", "2a", 0, 0, 0.4978], ["Ir", "2b", 0.5, 0, 0.8337], ["Ir", "4e", 0.5, 0.2498, 0.5896]], "relaxed_in": "r²SCAN", "before_relaxation": {"source": "a calculated one from the Open Quantum Materials Database", "space_group": "Amm2", "cell": {"a": 4.313, "b": 5.477, "c": 9.403}, "sites": [["W", "2a", 0, 0, 0], ["W", "2b", 0.5, 0, 0.3301], ["Co", "4d", 0, 0.2483, 0.2512], ["Ir", "2a", 0, 0, 0.5005], ["Ir", "2b", 0.5, 0, 0.8319], ["Ir", "4e", 0.5, 0.2497, 0.5895]]}}, "run_times": {"relaxation_and_ground_state": ["The learned potential PET-OMat, first guess at the structure, which DFT may not use (8 atoms): 13 s on 4 vCPUs (AMD EPYC).", "r²SCAN single point, 6 runs (8 atoms): from 17 s (420 k-points, light settings) to 57 s (480 k-points, spin-polarised, light settings) on 4 vCPUs (Intel Xeon), summing to 3.7 min.", "r²SCAN single point, 13 runs (spin-polarised): from 18 s (8 atoms, 420 k-points, light settings) to 64 s (16 atoms, 240 k-points, light settings) on 16 vCPUs, summing to 7.5 min.", "r²SCAN relaxation, 4 runs (spin-polarised): from 13 s (8 atoms, 360 k-points, 5 steps) to 70 s (16 atoms, 180 k-points, 5 steps) on 16 vCPUs, summing to 2.4 min.", "r²SCAN single point with band energies (16 atoms, 432 k-points, bands at 195 k-points, spin-polarised): 65 s on 16 vCPUs (AMD EPYC).", "r²SCAN single point with density of states (16 atoms, 108 k-points, 864-point k-mesh for the density of states, spin-polarised): 47 s on 16 vCPUs (Intel Xeon).", "r²SCAN+SOC single point with density of states (16 atoms, 108 k-points, 864-point k-mesh for the density of states): 2.0 min on 16 vCPUs (Intel Xeon).", "Together these used 3.9 vCPU-hours."]}}